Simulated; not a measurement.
{"film": "hydrogenated amorphous silicon carbonitride (SiCN:H) with 21% H", "guest": "In", "charge": "+1", "method": "Plane-wave PAW DFT in our DFT code, at Γ, in fixed periodic cells with one added atom of the guest. Many starts were proposed by a learned potential, and r²SCAN found every structure here, with a cutoff of 330 eV, coarse grids and a held total spin. Energies are single points at those structures, with a free spin and the program's search for lower electronic states, in r²SCAN, r²SCAN+rVV10 and PBEsol at 570 eV, and in HSE06 and DD-PBE0 at 510 eV. (The cutoffs are smooth, and the program's warnings quote their upper ends, 10% higher.) Another method may prefer another site, spin or path than r²SCAN's. DD-PBE0 is PBE0 with 1/ε∞ of exact exchange, here 0.23. A full shell with a wide gap was tested for a magnetic state only in r²SCAN. There is no spin–orbit coupling, and no thermal or zero-point term. A cell's highest filled and lowest empty Kohn–Sham levels are given where they lie at the guest, shifted for its images, which can put them outside the gap.", "cells": "The film is modelled by 5 periodic cells, with no surface, which were chosen from 12 for a low energy and a wide gap. Each was built from chosen groups, with no dangling bond, by Wooten, Winer and Weaire's bond switching on our own rough springs, at a chosen 2.35 g/cm³, so its chemistry is assumed, and a deposited film has more defects. The learned potential PET-MAD-S 1.6 then relaxed each, with or without a brief anneal, and kept whichever of 60 or more local disturbances lowered it, and r²SCAN+rVV10 relaxed it to zero stress. This record uses 2 of them. Once relaxed, the first has one twofold N.", "check_against_measurements": "This film and charge haven't been checked. In the method's main check, which it missed, singly charged ions' barriers in SiO₂ and As₂Se₃ were about a quarter too low. Six looser comparisons were from 56% too low to 31% too high, and four disputed or doubtful measurements were missed by factors of 2 to 9.", "known_errors": "Cells' barriers scatter by a median 21% of their mean. A missed chain leaves a barrier too high, and a missed site too low. Searched twice as hard from another seed, 11 barriers under 2.8 eV moved by a mean of 7% (37% at worst). Higher ones are usually too high: 11 moved by a mean of 12% (39% at worst), mostly downwards. The RPA, at r²SCAN's structures, differed from 113 full shells' barriers by a mean of 4%, and VASP's r²SCAN from 14 barriers by 1%. In cells four times as large, 9 barriers at charge +1 moved by a mean of 1.4%, and 3 other saddles weren't found again. Real films have rarer and deeper traps, and other defects, than a few small cells do.", "film_alone": {"atoms_in_a_cell": {"Si": 46, "N": 32, "C": 26, "H": 28}, "density_g_per_cm3": 2.51, "r²SCAN_permittivity_at_Γ_as_a_median_of_three_cells": {"static": 7.48, "optical": 4.29}, "gap_at_Γ_eV": {"r²SCAN": 3.16, "r²SCAN+rVV10": 3.14, "PBEsol": 2.68, "HSE06": 3.91, "DD-PBE0": 4.5}, "flaws_summed_over_these_cells": {"N with 2 bonds": 1, "C with 5 bonds": 1, "Si with 5 bonds": 1, "N with 4 bonds": 1}}, "definitions": "A cell's barrier is the highest top on the lowest chain of hops found that takes the guest from its lowest site to a site at least 10 Å away, and counts from the lowest site. The search, in r²SCAN, pulled the guest from the low sites in many directions, ran elastic bands between some of them, converged the saddles that mattered, and relaxed to both sides of each. The other methods were run only at the first site and r²SCAN's one or two highest tops, so they can miss their own highest. It's that atom's own barrier, with no field and no other defect. The charge is the whole cell's, and the barrier has no correction for its images. The film's strain energy is that of its atoms as they stand, with the guest taken away, over the untouched film. Its lasting change compares the last site with the first, each emptied and relaxed. Two of the film's atoms count as bonded up to 0.33 Å over their covalent radii's sum, unless both are Si, Ge, B or P and they share two or more N, O or C neighbours. A bond is listed as broken or made only if their distance also changes by over 0.5 Å, and a metal's contacts with metals, Si or Ge aren't listed.", "this_charge's_mean_energy_over_the_stablest_at_mid-gap_eV": {"r²SCAN": 0.0, "HSE06": 0.0}, "methods_spread_percent_of_r²SCAN's": 8, "methods_agree_on_the_cells'_order": true, "by_cell": {"cell 1": {"search": "4 paths that a learned potential proposed, 352 pulls and 27 bands met 101 sites and 58 converged saddles, in 18,064 force calls, of which the last 1,543 gained little or nothing.", "r²SCAN": {"lowest_site": {"film's_bonds_changed": {"broken": {"Si–N": 3, "Si–H": 1, "Si–C": 2}, "made": {"Si–H": 1, "Si–C": 1, "Si–N": 3}}, "neighbours_Å": "N 2.67, Si 3.05", "guest's_Bader_charge_e": 0.77, "cell's_moment_μB": 0, "film's_strain_energy_eV": -2.12, "atoms_within_3.6_Å_of_the_guest_xyz": "N 2.29 -0.47 1.29; N -1.39 2.31 -0.52; N 1.40 2.31 -0.89; H -1.22 -0.33 2.55; N -1.51 -2.50 -0.25; C 2.14 -1.64 -1.41; Si -0.91 -2.57 1.36; H -2.35 -1.95 -0.36; H -1.29 -0.89 -2.65; N 0.10 2.53 1.77; Si -0.14 2.62 -1.73; H -0.14 1.65 -2.83; Si 3.23 -0.59 -0.24; C -1.71 -1.32 2.53; Si 1.46 2.88 0.79; C -0.63 -1.73 -2.83; C 0.95 -3.01 1.36"}, "highest_top": {"distance_from_the_lowest_site_Å": 8.9, "film's_bonds_changed_since_then": {"broken": {"Si–N": 1}, "made": {"Si–N": 1, "Si–C": 1}}, "neighbours_Å": "H 2.08, H 2.20, N 2.33", "guest's_Bader_charge_e": 0.77, "cell's_moment_μB": 0, "highest_filled_level": {"over_the_film's_valence_edge_eV": -0.26, "share_on_the_guest": 0.29}, "film's_strain_energy_eV": -0.83, "atoms_within_3.6_Å_of_the_guest_xyz": "H -1.44 -0.14 1.50; H -0.06 -1.00 -1.96; N 1.90 0.86 1.04; H 1.66 1.70 0.51; H 1.25 0.24 -2.10; H -2.18 0.40 -1.52; C 0.50 -0.35 -2.63; H -1.05 -2.73 0.16; H -2.50 -1.74 0.25; Si -1.12 -0.20 2.93; H -0.95 3.05 0.44; C -2.14 -2.76 0.02; Si 3.49 0.37 0.19; C -2.39 0.75 -2.53"}, "hops": [{"top_eV": 1.71, "neighbours_at_the_top_Å": "H 2.12, H 2.21, N 2.67, Si 3.03", "next_site_eV": 0.39, "neighbours_there_Å": "H 2.33, N 2.37, N 2.47", "guest_moves_Å": 5.5, "film's_largest_move_Å": 0.9, "lesser_sites_passed": 1}, {"top_eV": 0.86, "neighbours_at_the_top_Å": "N 2.33, N 2.41", "next_site_eV": 0.42, "neighbours_there_Å": "H 2.25, N 2.52, N 2.73", "guest_moves_Å": 3.2, "film's_largest_move_Å": 1.3, "lesser_sites_passed": 1}, {"neighbours_at_the_top_Å": "H 2.08, H 2.20, N 2.33", "next_site_eV": 0.45, "neighbours_there_Å": "N 2.56", "guest_moves_Å": 3.3, "film's_largest_move_Å": 1.7}, {"top_eV": 0.99, "neighbours_at_the_top_Å": "H 2.28, N 2.43", "next_site_eV": 0.61, "neighbours_there_Å": "H 2.28, N 2.48, N 2.48", "guest_moves_Å": 3.0, "film's_largest_move_Å": 0.9}], "film's_bonds_changed_at_the_end": {"broken": {"Si–N": 1}, "made": {"Si–Si": 1, "Si–N": 1}}, "lasting_change_in_the_film_eV": 0.25}}, "cell 2": {"search": "8 paths that a learned potential proposed, 950 pulls (196 of them drawing together atoms of the film that had lost a bond) and 17 bands met 265 sites and 76 converged saddles, in 37,498 force calls, of which the last 14,429 gained little or nothing.", "r²SCAN": {"lowest_site": {"film's_bonds_changed": {"broken": {"Si–C": 1, "C–H": 1}, "made": {"Si–C": 1, "C–H": 1}}, "neighbours_Å": "N 2.60", "guest's_Bader_charge_e": 0.75, "cell's_moment_μB": 0, "film's_strain_energy_eV": -0.45, "atoms_within_3.6_Å_of_the_guest_xyz": "H 0.07 2.05 1.41; N -1.20 0.30 -2.29; N -2.25 -1.22 1.01; H 1.21 -2.40 -0.88; H -0.53 -0.22 -2.87; N -2.44 1.84 0.62; H -0.71 0.89 2.98; H 1.53 0.12 -2.87; Si -3.19 0.24 0.65; H 2.27 2.59 0.19"}, "highest_top": {"distance_from_the_lowest_site_Å": 11.4, "film's_bonds_changed_since_then": {"made": {"Si–N": 1}}, "neighbours_Å": "H 2.11, H 2.27, N 2.28, N 2.35, Si 2.70, Si 2.79", "guest's_Bader_charge_e": 0.8, "cell's_moment_μB": 0, "film's_strain_energy_eV": 1.56}, "hops": [{"top_eV": 0.92, "neighbours_at_the_top_Å": "N 2.50, Si 3.13", "next_site_eV": 0.5, "neighbours_there_Å": "N 2.30, Si 3.13", "guest_moves_Å": 2.7, "film's_largest_move_Å": 1.6, "lesser_sites_passed": 1}, {"top_eV": 2.56, "neighbours_at_the_top_Å": "N 2.19, N 2.39", "next_site_eV": 1.2, "neighbours_there_Å": "N 2.11, N 2.25, Si 2.46, N 2.50", "guest_moves_Å": 4.3, "film's_largest_move_Å": 1.1, "lesser_sites_passed": 1}, {"top_eV": 2.25, "neighbours_at_the_top_Å": "N 2.10, H 2.16, Si 2.36, N 2.37, N 2.71, Si 3.08", "next_site_eV": 0.93, "neighbours_there_Å": "N 2.46", "guest_moves_Å": 2.9, "film's_largest_move_Å": 1.3, "lesser_sites_passed": 3}, {"top_eV": 1.93, "neighbours_at_the_top_Å": "H 2.27, N 2.40, N 2.46, Si 2.93", "next_site_eV": 1.68, "neighbours_there_Å": "N 2.15, H 2.20, N 2.35, Si 2.69", "guest_moves_Å": 1.8, "film's_largest_move_Å": 1.4}, {"top_eV": 4.12, "neighbours_at_the_top_Å": "H 2.11, H 2.27, N 2.28, N 2.35, Si 2.70, Si 2.79", "next_site_eV": 3.71, "neighbours_there_Å": "N 2.12, H 2.17, H 2.23, N 2.54, Si 2.71, Si 2.85, Si 2.92", "guest_moves_Å": 5.7, "film's_largest_move_Å": 1.7, "lesser_sites_passed": 2}, {"top_eV": 4.02, "neighbours_at_the_top_Å": "N 2.08, H 2.17, Si 2.54, N 2.61, Si 2.89", "next_site_eV": 2.84, "neighbours_there_Å": "H 2.31, N 2.49, Si 2.89", "guest_moves_Å": 1.9, "film's_largest_move_Å": 1.6, "lesser_sites_passed": 1}], "film's_bonds_changed_at_the_end": "none", "lasting_change_in_the_film_eV": -0.15}}}, "doubts": ["Some of these results are doubtful; see the notes after them."], "notes_on_the_results": {"doubts": ["At the lowest site in cell 1, the guest binds to or undoes a flaw of the cell's own (C with 5 bonds, N with 2 bonds), which may hold some of the charge, and may be rarer in a real film.", "The search in cell 1 was still finding lower chains or sites near its end."]}, "run_times": ["further relaxations at one charge, in r²SCAN at the searches' cutoff, in our DFT code, 2 runs (133 atoms): 981 to 1,634 s each on 8 vCPUs (Intel Xeon).", "a stretch of the search for hops, in r²SCAN at the searches' cutoff, in our DFT code, 8 runs (133 atoms): 1,317 to 7,963 s each on 16 vCPUs (AMD EPYC, AMD EPYC 9755, Intel Xeon, Intel Xeon 6975P-C).", "searches for saddles and their ends with a learned potential, and not DFT, 4 runs (133 atoms): 201 to 635 s each on one shared H100.", "saddles from proposed paths, in r²SCAN at the searches' cutoff, in our DFT code, 2 runs (133 atoms): 1,713 to 1,731 s each on 8 vCPUs (AMD EPYC).", "bands that could complete a lower chain, in r²SCAN at the searches' cutoff, in our DFT code (133 atoms): 50 s on one H100.", "single points in r²SCAN, with the search for lower states, in our DFT code, 8 runs (132 to 133 atoms): 110 to 679 s each on 8 vCPUs (AMD EPYC 9755, Intel Xeon).", "single points in r²SCAN, then r²SCAN+rVV10, then PBEsol, with the search for lower states, in our DFT code, 5 runs (133 atoms): 64 to 256 s each on 8 vCPUs (AMD EPYC 9755, Intel Xeon).", "single points in HSE06, then DD-PBE0, with the search for lower states, in our DFT code, 5 runs (133 atoms): 14 to 15 s each on one H100.", "relaxations of the film with the guest taken out, in r²SCAN at the searches' cutoff, in our DFT code, 2 runs (132 atoms): 126 to 147 s each on 4 vCPUs (AMD EPYC 9755).", "a stretch of the search for hops, in r²SCAN at the searches' cutoff, in our DFT code (133 atoms): 2,705 s on one H100."]}